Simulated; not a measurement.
{"formula": "GeSi7", "space_group": "P-43m", "property": "point defect", "of": {"defect": "Ga on Ge's site"}, "method": {"name": "HSE06 supercell at one k-point, with the atoms held where r²SCAN left them after a search in PBEsol, and corrected for its size", "program": "VASP 6.6.1, with our DFT code for the band gap and the permittivities, and pydefect 0.10.1 for the correction", "known_error": "Only two deep acceptors' levels were checked, which were 0.06 and 0.13 eV deeper than measured."}, "notes": ["Charges from +1 to −1 were calculated, in a supercell of 48 atoms whose images lie 9.5 Å apart. There, at one mean-value k-point, away from Γ, VASP relaxed seven defect structures with PBEsol, and then, with r²SCAN, the best at each charge that the defect held. A relaxation stops, often at its first step in the second functional, once it is predicted to gain under 4 meV more in the first or 8 meV in the second, and that gain is counted. One that runs out of steps may have up to 50 meV left. The size correction (after Kumagai and Oba) uses a static permittivity of 12.0.", "Only the nearest neighbours are listed, so longer bonds may be left out.", "A shallow level's depth isn't the hybrid's own, since the model takes its mass and permittivity from the study in r²SCAN."], "structure": {"cell": {"a": 5.469}, "sites": [["Ge", "1a", 0, 0, 0], ["Si", "3c", 0, 0.5, 0.5], ["Si", "4e", 0.2525, 0.2525, 0.2525]], "relaxed_in": "r²SCAN", "starting_structure": "a calculated one from the Materials Project"}, "values": {"host_band_gap_eV": 0.97, "stable_charges": [0, -1], "transition_levels": [{"charges": "0/-1", "above_valence_band_eV": 0.05, "below_conduction_band_eV": 0.92, "kind": "shallow acceptor"}]}, "ground_state": {"method": "r²SCAN", "program": "our DFT code", "energy_above_hull_meV_per_atom": 4, "magnetic_order": "none"}, "notes_on_the_results": {"notes": ["VASP then ran HSE06 on two of the defect's structures and on the perfect cell, with the atoms held. Those are the states that were stable in r²SCAN or might become so, and the hybrid hasn't tested any other charge. The valence-band top is the perfect cell's highest level, moved by r²SCAN's step from its k-point to the true top, and the gap of 1.0 eV is HSE06's by our DFT code.", "As the Fermi level rises through the gap, the defect's charge goes from 0 to −1. (0/−1) is shallow: no deeper state of its hole was found, and a hydrogen-like model with a calculated band mass of 0.5 free-electron masses binds it by roughly 0.047 eV. No positive state was found to be stable in the gap.", "Counting from the valence-band top, the study from r²SCAN's energies, in the same gap, has (0/−1) shallow, about 0.047 eV from the valence-band top by a hydrogen-like model.", "At a charge of −1, it has 4 Si at 2.39 Å, where Ge had 4 Si at 2.39 Å.", "The remaining notes are on the crystal's structure and ground state.", "At its size, the gap in r²SCAN is typically 20 to 40% too narrow, by our tests, and can be under half the real one."]}, "run_times": {"this_property": ["Our DFT code, r²SCAN single point (8 atoms, 54 k-points): 7 s on 4 vCPUs (Intel Xeon Platinum 8259CL).", "Our DFT code, HSE06 single point with band energies (8 atoms, 5×5×5 k-mesh, bands at 1 k-point): 12 s on 16 vCPUs (AMD EPYC).", "Our DFT code, r²SCAN single point with band energies (8 atoms, 108 k-points, bands at 4 k-points): 5 s on 4 vCPUs (AMD EPYC).", "Our DFT code, r²SCAN DFPT Γ-point phonons, permittivity and Born charges with their ground state (8 atoms, 256 k-points, further k-points of its own for the field's response): 77 s on 4 vCPUs (Intel Xeon 6975P-C).", "pydefect, finite-size charge corrections, 8 runs: 2 s each on 4 vCPUs (AMD EPYC), summing to 16 s.", "Its runs, timed or not, include those on the perfect crystal, and the semilocal search for the defect's structures."]}}